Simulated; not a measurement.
{"formula": "Zn(H2PO2)2", "space_group": "Pmma", "property": "core-level shift in X-ray photoemission", "of": {"line": "P 2p", "reference": "CoP, in space group 62"}, "method": {"name": "r²SCAN without spin–orbit coupling, with a core electron taken out of one atom in a supercell of 44 atoms, and the valence electrons relaxed (ΔSCF). Our own script subtracts the reference crystal's result", "program": "VASP 6.6.1, with our DFT code and pydefect 0.10.1 for a charged supercell's images", "known_error": "In our tests on 16 lines of oxides with a gap, 11 shifts were 0.4 to 1.5 eV above the measured ones, by 1.1 on average, and the others, which were Ti's and those of the narrow-gap Bi₂O₂Se, were up to 0.8 below them."}, "notes": ["The hole leaves the supercell charged. The screening part includes a correction of +0.98 eV for its periodic images, with the electrons' permittivity of 2.7 that our DFT code gives in r²SCAN.", "Where P is bonded to oxygen or fluorine, as here, its line is less sure than usual. In our tests on oxides, a second code's shifts differed from VASP's by 0.3 to 0.5 eV.", "Counted from the valence band's top, as the known error's measurements of such crystals are too, a shift tells as much of that top as of the atom's charge. Counted from the Fermi level, as most spectra are, the line would lie higher by up to that top's real distance from the conduction band. The top is r²SCAN's, whose error differs between kinds of state, so a small shift between two crystals with unlike tops may be the functional's.", "The sites of P are numbered as the structure lists them, and a value without a site is the mean over its atoms.", "A positive shift is a higher binding energy than the reference's. The initial-state part is from the level's depth in the ground state, and the screening part is positive where the hole is screened less well than in the reference. Satellites, vibrations and surfaces are left out.", "The level's depth is from the crystal's own cell, and the screening part from two runs of the supercell with the same settings, with the hole and without. There the hole's atom is a species of its own, and the others may have softer PAW files.", "The reference was calculated at its measured structure.", "The remaining notes are on the crystal's structure and ground state.", "The gap in r²SCAN+rVV10 is typically 20 to 30% too narrow, by our tests."], "structure": {"cell": {"a": 6.372, "b": 5.358, "c": 7.234}, "sites": [["Zn", "2a", 0, 0, 0], ["H", "4j", 0.0736, 0.5, 0.2624], ["H", "4k", 0.25, 0.2074, 0.5], ["P", "2e", 0.25, 0, 0.6196], ["P", "2f", 0.25, 0.5, 0.1456], ["O", "4i", 0.0461, 0, 0.7271], ["O", "4k", 0.25, 0.2612, 0.0318]], "relaxed_in": "r²SCAN+rVV10", "starting_structure": "a calculated one from the Materials Project"}, "values": {"binding_energy_from_the_valence_band_top_eV": 130.48, "binding_energy_shift_eV": 0.98, "initial_state_part_eV": -1.8, "screening_part_eV": 2.78, "binding_energy_from_the_valence_band_top_by_site_eV": {"P1": 130.23, "P2": 130.74}, "binding_energy_shift_by_site_eV": {"P1": 0.73, "P2": 1.24}, "initial_state_part_by_site_eV": {"P1": -2.07, "P2": -1.53}, "screening_part_by_site_eV": {"P1": 2.8, "P2": 2.76}, "counted_from": "the valence band's top", "reference_counted_from": "the Fermi level"}, "ground_state": {"method": "r²SCAN+rVV10", "program": "our DFT code", "energy_above_hull_meV_per_atom": 47, "magnetic_order": "none"}, "run_times": {"this_property": ["Our DFT code, r²SCAN DFPT permittivity and Born charges with their ground state (22 atoms, 48 k-points, further k-points of its own for the field's response): 16 s on 16 vCPUs (AMD EPYC).", "pydefect, image-charge correction: 2 s on 4 vCPUs (AMD EPYC).", "Its runs, timed or not, include those on its reference."]}}